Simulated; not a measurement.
{"formula": "LuMn2O5", "space_group": "Pbam", "property": "Bader charges", "method": {"name": "r²SCAN+U (U = 1.7 eV on Mn), with Bader's analysis of the density", "program": "our DFT code", "known_error": "In our tests on over 100 crystals, our DFT code's and VASP's mean charges of an element differed by 0.01 e in the median, and by about 0.3 e at most, in perchlorates, where our DFT code's match a calculation with all the electrons."}, "notes": ["Sites are numbered by element in the order of the structure's list, and are given only where an element's atoms differ by 0.05 e or more.", "A Bader charge is not an oxidation state: in a salt it's usually smaller, and in an alloy it also counts how the atoms share the space.", "Our own script averages the atoms' charges, and gives any maximum of the density on a bond between two like atoms of a non-metal or metalloid to those atoms.", "The remaining notes are on the crystal's structure and ground state.", "In our tests on oxides, the gap in r²SCAN with a U missed measured ones by 0.5 eV on average, and was about as often too wide as too narrow.", "r²SCAN+U can choose the wrong magnetic order, or give one to a crystal that really has none."], "structure": {"cell": {"a": 7.155, "b": 8.408, "c": 5.67}, "sites": [["Lu", "4g", 0.1357, 0.3299, 0], ["Mn", "4e", 0, 0, 0.2535], ["Mn", "4h", 0.0863, 0.652, 0.5], ["O", "4f", 0, 0.5, 0.2682], ["O", "4g", 0.1643, 0.0588, 0], ["O", "4h", 0.1501, 0.071, 0.5], ["O", "8i", 0.1102, 0.7942, 0.2397]], "relaxed_in": "r²SCAN+U (U = 1.7 eV on Mn)", "starting_structure": "a measured one from the Crystallography Open Database"}, "values": {"mean_charges_e": {"Lu": 2.26, "Mn": 1.91, "O": -1.22}, "charges_of_unlike_sites_e": {"Mn1": 2.0, "Mn2": 1.82, "O1": -1.27, "O2": -1.2, "O3": -1.14, "O4": -1.23}, "mean_basin_volumes_Å3": {"Lu": 11.6, "Mn": 7.6, "O": 11.7}}, "ground_state": {"method": "r²SCAN+U", "program": "our DFT code", "energy_above_hull_meV_per_atom": 0, "magnetic_order": "antiferromagnetic"}, "run_times": {"this_property": ["Our DFT code, r²SCAN+U single point with Bader charges (64 atoms, 64 k-points, spin-polarised): 8.5 min on 16 vCPUs (AMD EPYC)."]}}